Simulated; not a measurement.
{"formula": "BeO", "space_group": "P6_3mc", "property": "the band gap in the modified Becke–Johnson potential, a semilocal stand-in for a hybrid", "method": {"name": "the mBJ potential, starting from the crystal as relaxed in r²SCAN", "program": "VASP 6.6.1", "run_in": "mBJ", "in_general": "Tran and Blaha's potential (2009) is made for gaps. It is self-consistent on the ground state's structure and magnetic order, without spin–orbit coupling. In our tests against measured gaps, it erred by 0.2 eV without bias for 29 common s–p semiconductors, where r²SCAN was 0.55 too low. mBJ averaged 0.7 too low for wide-gap insulators, 0.4 for empty d shells and 1.3 for copper(I). Open d shells can be far off. VASP gives the potential and its levels, and our own scripts find the band edges.", "caveats": ["The authors of mBJ fitted its two parameters to the measured band gaps of 23 solids, and this crystal may have been among them."]}, "values": {"band_gap_in_mBJ_in_eV": 9.7, "excess_of_the_least_direct_gap_over_the_band_gap_in_mBJ_in_eV": 0}, "structure": {"cell": {"a": 2.69, "c": 4.37}, "sites": [["Be", "2b", "1/3", "2/3", 0], ["O", "2b", "1/3", "2/3", 0.3777]], "relaxed_in": "r²SCAN", "starting_structure": "a measured one from the Crystallography Open Database"}, "notes_on_the_results": {"notes": ["Band gap in mBJ, by VASP, on the structure that r²SCAN gave: 9.70 eV, direct, at Γ.", "The potential's strength c, which follows from the cell's mean of |∇ρ|/ρ, is 1.41. Becke and Johnson's own potential has c = 1.", "Band gap in r²SCAN itself, by our DFT code in the ground state: 8.55 eV, direct, at Γ."]}, "run_times": {"this_calculation": ["VASP, mBJ ground state and band-edge search (4 atoms, 486 k-points): 31 s on 16 vCPUs (AMD EPYC)."]}}